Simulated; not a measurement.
{"formula": "Pd2TiSn", "space_group": "Fm-3m", "property": "relaxed structure and ground state", "method": {"name": "r²SCAN", "program": "VASP 6.6.1", "in_general": "The crystal is relaxed with density functional theory in VASP, a plane-wave PAW code, using r²SCAN, a meta-GGA functional, with spin. DFT starts from a learned potential's guess (PET-MAD or PET-OMat) where that lies near the starting structure, and from the starting structure too where the guess goes far. A few collinear magnetic orders are tried wherever a moment survives, and the relaxation keeps the starting symmetry unless such an order lowers it. All this is at 0 K, for perfectly ordered crystals, without zero-point energy, spin–orbit coupling, a Hubbard U or long-range dispersion forces. VASP gives the energies, forces and stresses, and our own optimiser moves the atoms and the cell, with the stress corrected for the finite cutoff.", "caveats": ["Grey tin, the reference for Sn, really lies about 0.02 eV per atom below white tin, the metal (Mehl et al., arXiv:2010.07168), and r²SCAN makes that 0.13. So a metal's formation energy can be about 0.1 eV too high for each Sn atom, as our fit to measured intermetallics also finds, with a wide scatter. That changes its energy above competing phases only as far as elemental Sn is one of those competing phases."]}, "notes": ["Grey tin, the reference for Sn, really lies about 0.02 eV per atom below white tin, the metal (Mehl et al., arXiv:2010.07168), and r²SCAN makes that 0.13. So a metal's formation energy can be about 0.1 eV too high for each Sn atom, as our fit to measured intermetallics also finds, with a wide scatter. That changes its energy above competing phases only as far as elemental Sn is one of those competing phases."], "structure": {"cell": {"a": 6.421}, "sites": [["Pd", "8c", 0.25, 0.25, 0.25], ["Ti", "4a", 0, 0, 0], ["Sn", "4b", 0.5, 0.5, 0.5]], "relaxed_in": "r²SCAN", "starting_structure": "a calculated one from the Materials Cloud three-dimensional crystals database, as copied in the data set Massive Atomic Diversity", "before_relaxation": {"space_group": "Fm-3m", "cell": {"a": 6.374}, "sites": [["Pd", "8c", 0.25, 0.25, 0.25], ["Ti", "4a", 0, 0, 0], ["Sn", "4b", 0.5, 0.5, 0.5]]}}, "values": {"volume_Å3_per_atom": 16.55, "density_g_per_cm3": 9.52, "formation_energy_eV_per_atom": -0.606, "cohesive_energy_eV_per_atom": 4.62, "band_gap_eV": 0.0, "magnetic_order": "none"}, "notes_on_the_results": {"notes": ["Relaxed Pd₂TiSn: space group Fm-3m, 4 atoms in the primitive cell, 16.55 Å³ per atom, 9.52 g/cm³", "Neighbours: Pd has 4 Sn at 2.78 Å, 4 Ti at 2.78 Å and 6 Pd at 3.21 Å. Ti has 8 Pd at 2.78 Å and 6 Sn at 3.21 Å. Sn has 8 Pd at 2.78 Å and 6 Ti at 3.21 Å.", "Formation energy: −0.606 eV per atom, from fcc Pd (space group Fm-3m, ferromagnetic in r²SCAN, unlike the real metal; the moments lower it by about 10 meV per atom), ω-Ti (space group P6/mmm, lower in r²SCAN than its usual form) and grey Sn (space group Fd-3m).", "Cohesive energy: 4.62 eV per atom, from free atoms. The elements' own are Pd 4.09, Ti 4.67, Sn 3.22. These all leave out spin–orbit coupling, which usually lowers a free atom's energy more than a bound one's, and so would probably lower the crystal's cohesive energy by up to about 0.09 eV per atom.", "Magnetism: no moments. No lower state came from starting with parallel spins.", "Band gap (r²SCAN): none, so it is a metal. The density of states at the Fermi level, averaged over about 0.1 eV, is 0.57 per eV per atom."]}, "run_times": {"this_calculation": ["VASP, r²SCAN single point, 3 runs (4 atoms, light settings): from 27 s (7×7×7 k-mesh) to 56 s (7×7×7 k-mesh, spin-polarised) on 4 vCPUs, summing to 2.1 min.", "The learned potential PET-OMat, finite-difference Hessian to precondition DFT's relaxation (4 atoms): 12 s on 4 vCPUs (AMD EPYC).", "VASP, r²SCAN relaxation (4 atoms, 7×7×7 k-mesh, 1 step): 35 s on 4 vCPUs (AMD EPYC).", "VASP, r²SCAN relaxation (4 atoms, 12×12×12 k-mesh, 2 steps): 1.7 min on 16 vCPUs (AMD EPYC).", "VASP, r²SCAN single point with band energies (4 atoms, 9×9×9 k-mesh, bands at 72 k-points): 98 s on 4 vCPUs (AMD EPYC).", "Together these used 45 vCPU-minutes."]}}